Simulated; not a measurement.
{"formula": "Nb3GaSi", "space_group": "Cmmm", "property": "plasma frequency and Fermi velocity", "method": {"name": "r²SCAN", "program": "The DFT code and BoltzTraP2 26.3.1", "known_error": "In our tests on 28 metals, its plasma frequencies missed the measured ones by 13% in the median and were mostly too high, most of all in the magnets Fe and FeSn, at 1.7 and 2.6 times the measured."}, "notes": ["BoltzTraP2 interpolated the bands from 3911 irreducible k-points. The sums over the Fermi surface are at 300 K, without spin–orbit coupling. The plasma frequency is Drude's, unscreened. All electrons are taken to have one mean free path λ, which isn't calculated. Correlations that make electrons heavier are left out."], "structure": {"cell": {"a": 9.596, "b": 9.717, "c": 3.495}, "sites": [["Nb", "4e", 0.25, 0.25, 0], ["Nb", "4h", 0.1668, 0, 0.5], ["Nb", "4j", 0, 0.3179, 0.5], ["Ga", "4g", 0.3731, 0, 0], ["Si", "4i", 0, 0.1248, 0]], "relaxed_in": "r²SCAN", "starting_structure": "a calculated one, made by putting other elements into a structure from the Materials Project or the Crystallography Open Database and relaxing it with the learned potential PET-OMat"}, "values": {"plasma_frequency_eV": 2.98, "rms_fermi_velocity_1e5_m_per_s": 3.96, "resistivity_times_mean_free_path_1e-16_ohm_m2": 23.5, "lowest_plasma_frequency_eV": 2.81, "highest_plasma_frequency_eV": 3.08, "resistivity_times_mean_free_path_along_best_axis_1e-16_ohm_m2": 22.8, "resistivity_times_mean_free_path_along_worst_axis_1e-16_ohm_m2": 24.3}, "ground_state": {"method": "r²SCAN", "program": "dft", "energy_above_hull_meV_per_atom": 2, "magnetic_order": "none"}, "notes_on_the_results": {"notes": ["The plasma frequency is 3.08 eV along b, 3.04 along a and 2.81 along c, with a root mean square of 2.98. On their own k-mesh, these sums have 0.35 states per eV and atom at the Fermi level.", "The resistivity times λ is 22.8 × 10⁻¹⁶ Ω m² along a, 23.4 along b and 24.3 along c, with a harmonic mean of 23.5."]}, "run_times": {"this_property": ["r²SCAN single point with band energies (10 atoms, 256 k-points, bands at 84 k-points): 20 s on 4 vCPUs (AMD EPYC).", "r²SCAN single point with band energies, 10 runs (10 atoms, 256 k-points): from 10 s (bands at 217 k-points) to 31 s (bands at 1,304 k-points) on 16 vCPUs (AMD EPYC), summing to 3.0 min.", "BoltzTraP2, band interpolation and Boltzmann transport, 4 runs (10 atoms): from 3 s (7 bands, 84 irreducible k-points) to 11 s (8 bands, 1,443 irreducible k-points) on 4 vCPUs (AMD EPYC), summing to 21 s.", "BoltzTraP2, band interpolation and Boltzmann transport (10 atoms, 8 bands, 3,911 irreducible k-points): 58 s on 32 vCPUs (AMD EPYC).", "Together these used 82 vCPU-minutes."]}}